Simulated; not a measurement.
{"formula": "CaPb2S3", "space_group": "Immm", "property": "spin–orbit splittings at the band edges", "method": {"name": "r²SCAN with spin–orbit coupling", "program": "dft", "known_error": "In our tests on 11 semiconductors with no atom heavier than tellurium, r²SCAN's split-off energies were typically 5% under the measured ones (in Carrier and Wei, arXiv:cond-mat/0403409), while its gaps are usually too narrow, and its spin splittings have had only one test against measurement (Sakano et al., arXiv:1205.3005)."}, "notes": ["The bands, and so the gap, were made self-consistent with spin–orbit coupling, with no atom moved.", "The crystal has an inversion, which with time reversal keeps every level twofold, so no band's spins are split.", "Coordinates of k are in the reciprocal axes of the conventional cell.", "The remaining notes are on the crystal's structure and ground state.", "Without spin–orbit coupling, the gap in r²SCAN+rVV10 of a compound of Pb, Bi or Po can be far wider than the real one, as it is in PbTe and Bi₂Te₃.", "With spin–orbit coupling a gap in r²SCAN+rVV10 is usually too narrow, so it needn't be nearer the real one than the gap without."], "values": {"r²SCAN_gap_without_the_coupling_eV": 1.51, "r²SCAN_gap_with_the_coupling_eV": 1.04, "valence_top_at": "near k = (0, 0.56, 0)", "conduction_bottom_at": "near k = (0, 0.55, 0)", "valence_spin_splitting_meV": 0, "valence_spin_splitting_coefficient_α_eV_Å": 0, "conduction_spin_splitting_meV": 0, "conduction_spin_splitting_coefficient_α_eV_Å": 0}, "structure": {"cell": {"a": 4.127, "b": 5.865, "c": 12.502}, "sites": [["Ca", "2a", 0, 0, 0], ["Pb", "4i", 0, 0, 0.3329], ["S", "2d", 0.5, 0, 0.5], ["S", "4j", 0.5, 0, 0.1567]], "relaxed_in": "r²SCAN+rVV10", "starting_structure": "a calculated one from the Alexandria database"}, "ground_state": {"method": "r²SCAN+rVV10", "program": "dft", "energy_above_hull_meV_per_atom": 15, "magnetic_order": "none"}, "notes_on_the_results": {"notes": ["Without the coupling, the conduction edge at the zone-boundary point k = (0.5, 0.5, 0) has three levels within 1.10 eV. With it, the second pair of levels there lies 1.14 eV higher than the first, and the third 1.43 eV higher. The closest fit to one threefold level has a split-off energy of 721 meV. That doesn't count as a value, since levels so far apart may be unrelated, and fit by chance.", "Without the coupling, the valence edge isn't a threefold level that lies clear of the other bands, so it gets no split-off energy."]}, "run_times": {"this_property": ["r²SCAN single point, 2 runs (6 atoms): 7 s (64 k-points) and 7 s (243 k-points) on 4 vCPUs (Intel Xeon).", "r²SCAN single point with band energies, 4 runs (6 atoms, 64 k-points): from 5 s (bands at 11 k-points) to 10 s (bands at 80 k-points) on 4 vCPUs (Intel Xeon), summing to 30 s.", "r²SCAN+SOC single point with band energies (6 atoms, 64 k-points, with a search for the band edges over many further k-points): 8 s on 16 vCPUs (Intel Xeon).", "Together these used 5.1 vCPU-minutes."]}}